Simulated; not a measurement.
{"material": "amorphous Hf₀.₈Mg₀.₂O₁.₃₁N₀.₃₃ on GaN", "family": "amorphous insulators on GaN and silicon carbide", "design": {"channel": "GaN", "host": "Hf", "guest": "Mg", "share": 0.2, "nitrogen": 0.2}, "what": "one periodic stack of amorphous Hf₀.₈Mg₀.₂O₁.₃₁N₀.₃₃ and GaN(0001), with two interfaces", "formula": "Ga120Hf35Mg9H18N136O64", "method": "Quenched from the melt with the learned potential PET-MAD, and partly relaxed in r²SCAN with the channel's inner planes held. The barriers use this stack's line-up, HSE06 edges for the channel, and dielectric-dependent PBE0 edges for the vibrating glass. The channel is two mirrored halves, whose backs are capped with hydrogen and face each other across a gap.", "check_against_measurements": {"summary": "Barriers for holes were compared with 18 photoemission values from three groups, mostly of simple oxides on GaN. A change of insulator within one group's values was 0.63 eV off, against 1.03 eV for predicting no change, but among the metal oxides alone it was hardly better than predicting no change. Barriers for electrons failed the same check (1.6 eV off, no better than no change), and oxynitrides, the interface's own dipole and the other properties are unchecked.", "properties": {"barrier for holes": {"bar": "missed, with an error in a change of 0.63 eV, where 0.5 was allowed and predicting no change gives 1.03", "least_change_taken_as_resolved": "0.65 eV"}}, "failed": {"barrier for electrons": "an error in a change of 1.63 eV, against a bar of 0.50 and 1.60 for predicting no change"}}, "known_limit": "Against 12 measured cases on GaN and SiC, ten of this method's conduction edges were within about 0.8 eV, as often high as low. MgO's was about 3 eV too low, and that of an oxide of Al and Ti 1.5 eV too high. So a change in the barrier for electrons between insulators was no better than predicting none.", "caveats": ["By our own rule, a cell is partly crystallised if its cations' strongest Bragg peak is over half a perfect crystal's. Glassy ones have 0.15 to 0.4 of it, and some lie between.", "The hybrid's gaps of these glasses can miss those of real films by about 2 eV either way. Silica's is 9.9 eV against a measured 8.9 (Afanas'ev and Stesmans, 2000), and MgO's barriers on GaN are 2.3 eV for holes and 0.1 for electrons, against a measured 1.2 and 2.8 (Supardan and colleagues, 2019)."], "against_photoemission": "This very pair wasn't compared. In the check's HfO₂ on GaN, the barrier for holes is 0.31 eV above the median of 2 series of measurements (whose values span 1.3 eV). Nitrogen moves the valence edge, and this design may miss by another amount.", "quench_ps": 14.1, "partly_crystallised": false, "strongest_bragg_peak_of_the_cations": 0.301, "barriers_ev": {"electrons": 1.153, "holes": 0.513}, "r2scan_gap_at_one_k_point_ev": 2.114, "largest_force_left_ev_angstrom": 0.097, "structure_from_learned_potential": {"lattice_angstrom": [[9.567, 5.524, 0.0], [-9.567, 5.524, 0.0], [0.0, 0.0, 44.908]], "sites_fractional": [["Ga", 0.9981, 0.497, 0.6222], ["Ga", 0.1658, 0.8338, 0.6254], ["Ga", 0.9934, 0.9933, 0.6279], ["Ga", 0.1641, 0.3315, 0.6245], ["Ga", 0.3278, 0.6687, 0.6228], ["Ga", 0.3317, 0.1667, 0.6248], ["Ga", 0.497, 0.4991, 0.623], ["Ga", 0.663, 0.8339, 0.6232], ["Ga", 0.4979, 0.0002, 0.6245], ["Ga", 0.666, 0.3349, 0.6236], ["Ga", 0.8308, 0.6704, 0.6227], ["Ga", 0.8316, 0.1647, 0.6238], ["N", 0.1627, 0.6664, 0.6092], ["N", 0.3332, 0.0017, 0.6105], ["N", 0.1616, 0.1618, 0.612], ["N", 0.3312, 0.5011, 0.6104], ["N", 0.4966, 0.8349, 0.6098], ["N", 0.4976, 0.3331, 0.6102], ["N", 0.6621, 0.6665, 0.6097], ["N", 0.8327, 0.9973, 0.6105], ["N", 0.6644, 0.1676, 0.6105], ["N", 0.831, 0.5011, 0.6102], ["N", 0.9993, 0.8341, 0.6102], ["N", 0.9978, 0.3297, 0.6097], ["Ga", 0.1663, 0.6673, 0.5663], ["Ga", 0.3333, 0.0, 0.5671], ["Ga", 0.1654, 0.1652, 0.5678], ["Ga", 0.3328, 0.5001, 0.5667], ["Ga", 0.4996, 0.8339, 0.5665], ["Ga", 0.4994, 0.3328, 0.5666], ["Ga", 0.6661, 0.6668, 0.5663], ["Ga", 0.8344, 0.9996, 0.5671], ["Ga", 0.6663, 0.1665, 0.5669], ["Ga", 0.8331, 0.5002, 0.5666], ["Ga", 0.0007, 0.8344, 0.5671], ["Ga", 0.9999, 0.3326, 0.5665], ["N", 0.0, 0.5, 0.5527], ["N", 0.1667, 0.8333, 0.5527], ["N", 0.0, 0.0, 0.5527], ["N", 0.1667, 0.3333, 0.5527], ["N", 0.3333, 0.6667, 0.5527], ["N", 0.3333, 0.1667, 0.5527], ["N", 0.5, 0.5, 0.5527], ["N", 0.6667, 0.8333, 0.5527], ["N", 0.5, 0.0, 0.5527], ["N", 0.6667, 0.3333, 0.5527], ["N", 0.8333, 0.6667, 0.5527], ["N", 0.8333, 0.1667, 0.5527], ["Ga", 0.0, 0.5, 0.5091], ["Ga", 0.1667, 0.8333, 0.5091], ["Ga", 0.0, 0.0, 0.5091], ["Ga", 0.1667, 0.3333, 0.5091], ["Ga", 0.3333, 0.6667, 0.5091], ["Ga", 0.3333, 0.1667, 0.5091], ["Ga", 0.5, 0.5, 0.5091], ["Ga", 0.6667, 0.8333, 0.5091], ["Ga", 0.5, 0.0, 0.5091], ["Ga", 0.6667, 0.3333, 0.5091], ["Ga", 0.8333, 0.6667, 0.5091], ["Ga", 0.8333, 0.1667, 0.5091], ["N", 0.1667, 0.6667, 0.4949], ["N", 0.3333, 1.0, 0.4949], ["N", 0.1667, 0.1667, 0.4949], ["N", 0.3333, 0.5, 0.4949], ["N", 0.5, 0.8333, 0.4949], ["N", 0.5, 0.3333, 0.4949], ["N", 0.6667, 0.6667, 0.4949], ["N", 0.8333, 1.0, 0.4949], ["N", 0.6667, 0.1667, 0.4949], ["N", 0.8333, 0.5, 0.4949], ["N", 0.0, 0.8333, 0.4949], ["N", 1.0, 0.3333, 0.4949], ["Ga", 0.1667, 0.6667, 0.4513], ["Ga", 0.3333, 1.0, 0.4513], ["Ga", 0.1667, 0.1667, 0.4513], ["Ga", 0.3333, 0.5, 0.4513], ["Ga", 0.5, 0.8333, 0.4513], ["Ga", 0.5, 0.3333, 0.4513], ["Ga", 0.6667, 0.6667, 0.4513], ["Ga", 0.8333, 1.0, 0.4513], ["Ga", 0.6667, 0.1667, 0.4513], ["Ga", 0.8333, 0.5, 0.4513], ["Ga", 0.0, 0.8333, 0.4513], ["Ga", 1.0, 0.3333, 0.4513], ["N", 0.0, 0.5, 0.437], ["N", 0.1667, 0.8333, 0.437], ["N", 0.0, 0.0, 0.437], ["N", 0.1667, 0.3333, 0.437], ["N", 0.3333, 0.6667, 0.437], ["N", 0.3333, 0.1667, 0.437], ["N", 0.5, 0.5, 0.437], ["N", 0.6667, 0.8333, 0.437], ["N", 0.5, 0.0, 0.437], ["N", 0.6667, 0.3333, 0.437], ["N", 0.8333, 0.6667, 0.437], ["N", 0.8333, 0.1667, 0.437], ["Ga", 0.0, 0.5, 0.3934], ["Ga", 0.1667, 0.8333, 0.3934], ["Ga", 0.0, 0.0, 0.3934], ["Ga", 0.1667, 0.3333, 0.3934], ["Ga", 0.3333, 0.6667, 0.3934], ["Ga", 0.3333, 0.1667, 0.3934], ["Ga", 0.5, 0.5, 0.3934], ["Ga", 0.6667, 0.8333, 0.3934], ["Ga", 0.5, 0.0, 0.3934], ["Ga", 0.6667, 0.3333, 0.3934], ["Ga", 0.8333, 0.6667, 0.3934], ["Ga", 0.8333, 0.1667, 0.3934], ["N", 0.1667, 0.6667, 0.3792], ["N", 0.3333, 1.0, 0.3792], ["N", 0.1667, 0.1667, 0.3792], ["N", 0.3333, 0.5, 0.3792], ["N", 0.5, 0.8333, 0.3792], ["N", 0.5, 0.3333, 0.3792], ["N", 0.6667, 0.6667, 0.3792], ["N", 0.8333, 1.0, 0.3792], ["N", 0.6667, 0.1667, 0.3792], ["N", 0.8333, 0.5, 0.3792], ["N", 0.0, 0.8333, 0.3792], ["N", 1.0, 0.3333, 0.3792], ["H", 0.3333, 1.0, 0.3565], ["H", 0.1667, 0.1667, 0.3565], ["H", 0.3333, 0.5, 0.3565], ["H", 0.5, 0.8333, 0.3565], ["H", 0.6667, 0.6667, 0.3565], ["H", 0.6667, 0.1667, 0.3565], ["H", 0.8333, 0.5, 0.3565], ["H", 0.0, 0.8333, 0.3565], ["H", 1.0, 0.3333, 0.3565], ["Ga", 0.9947, 0.4973, 0.999], ["Ga", 0.1666, 0.8311, 0.0003], ["Ga", 0.9982, 0.9969, 0.9995], ["Ga", 0.1664, 0.33, 0.9985], ["Ga", 0.3299, 0.6628, 0.9998], ["Ga", 0.3296, 0.1667, 0.003], ["Ga", 0.4968, 0.4956, 0.9996], ["Ga", 0.6641, 0.832, 0.9995], ["Ga", 0.4968, 0.9979, 0.9998], ["Ga", 0.6635, 0.3314, 0.0021], ["Ga", 0.8269, 0.6611, 0.998], ["Ga", 0.8323, 0.1667, 0.0003], ["N", 0.1627, 0.662, 0.0136], ["N", 0.3324, 0.9988, 0.0145], ["N", 0.162, 0.1641, 0.0151], ["N", 0.33, 0.4967, 0.0142], ["N", 0.4975, 0.8325, 0.0137], ["N", 0.4982, 0.3319, 0.0156], ["N", 0.6645, 0.6659, 0.0137], ["N", 0.831, 0.9984, 0.0136], ["N", 0.6639, 0.1632, 0.014], ["N", 0.8306, 0.4986, 0.0142], ["N", 0.9955, 0.8277, 0.0137], ["N", 0.0, 0.3333, 0.0136], ["Ga", 0.1661, 0.6657, 0.0575], ["Ga", 0.3333, 0.9995, 0.0581], ["Ga", 0.1655, 0.1666, 0.0581], ["Ga", 0.3328, 0.4993, 0.0575], ["Ga", 0.4999, 0.8331, 0.0576], ["Ga", 0.5, 0.3339, 0.0585], ["Ga", 0.6668, 0.6666, 0.0573], ["Ga", 0.8332, 0.9996, 0.0575], ["Ga", 0.6664, 0.1659, 0.0579], ["Ga", 0.8338, 0.5008, 0.0577], ["Ga", 0.999, 0.8324, 0.0573], ["Ga", 0.0008, 0.3338, 0.0573], ["N", 0.0, 0.5, 0.0721], ["N", 0.1667, 0.8333, 0.0721], ["N", 0.0, 0.0, 0.0721], ["N", 0.1667, 0.3333, 0.0721], ["N", 0.3333, 0.6667, 0.0721], ["N", 0.3333, 0.1667, 0.0721], ["N", 0.5, 0.5, 0.0721], ["N", 0.6667, 0.8333, 0.0721], ["N", 0.5, 0.0, 0.0721], ["N", 0.6667, 0.3333, 0.0721], ["N", 0.8333, 0.6667, 0.0721], ["N", 0.8333, 0.1667, 0.0721], ["Ga", 0.0, 0.5, 0.1157], ["Ga", 0.1667, 0.8333, 0.1157], ["Ga", 0.0, 0.0, 0.1157], ["Ga", 0.1667, 0.3333, 0.1157], ["Ga", 0.3333, 0.6667, 0.1157], ["Ga", 0.3333, 0.1667, 0.1157], ["Ga", 0.5, 0.5, 0.1157], ["Ga", 0.6667, 0.8333, 0.1157], ["Ga", 0.5, 0.0, 0.1157], ["Ga", 0.6667, 0.3333, 0.1157], ["Ga", 0.8333, 0.6667, 0.1157], ["Ga", 0.8333, 0.1667, 0.1157], ["N", 0.1667, 0.6667, 0.1299], ["N", 0.3333, 1.0, 0.1299], ["N", 0.1667, 0.1667, 0.1299], ["N", 0.3333, 0.5, 0.1299], ["N", 0.5, 0.8333, 0.1299], ["N", 0.5, 0.3333, 0.1299], ["N", 0.6667, 0.6667, 0.1299], ["N", 0.8333, 1.0, 0.1299], ["N", 0.6667, 0.1667, 0.1299], ["N", 0.8333, 0.5, 0.1299], ["N", 0.0, 0.8333, 0.1299], ["N", 1.0, 0.3333, 0.1299], ["Ga", 0.1667, 0.6667, 0.1735], ["Ga", 0.3333, 1.0, 0.1735], ["Ga", 0.1667, 0.1667, 0.1735], ["Ga", 0.3333, 0.5, 0.1735], ["Ga", 0.5, 0.8333, 0.1735], ["Ga", 0.5, 0.3333, 0.1735], ["Ga", 0.6667, 0.6667, 0.1735], ["Ga", 0.8333, 1.0, 0.1735], ["Ga", 0.6667, 0.1667, 0.1735], ["Ga", 0.8333, 0.5, 0.1735], ["Ga", 0.0, 0.8333, 0.1735], ["Ga", 1.0, 0.3333, 0.1735], ["N", 0.0, 0.5, 0.1878], ["N", 0.1667, 0.8333, 0.1878], ["N", 0.0, 0.0, 0.1878], ["N", 0.1667, 0.3333, 0.1878], ["N", 0.3333, 0.6667, 0.1878], ["N", 0.3333, 0.1667, 0.1878], ["N", 0.5, 0.5, 0.1878], ["N", 0.6667, 0.8333, 0.1878], ["N", 0.5, 0.0, 0.1878], ["N", 0.6667, 0.3333, 0.1878], ["N", 0.8333, 0.6667, 0.1878], ["N", 0.8333, 0.1667, 0.1878], ["Ga", 0.0, 0.5, 0.2313], ["Ga", 0.1667, 0.8333, 0.2313], ["Ga", 0.0, 0.0, 0.2313], ["Ga", 0.1667, 0.3333, 0.2313], ["Ga", 0.3333, 0.6667, 0.2313], ["Ga", 0.3333, 0.1667, 0.2313], ["Ga", 0.5, 0.5, 0.2313], ["Ga", 0.6667, 0.8333, 0.2313], ["Ga", 0.5, 0.0, 0.2313], ["Ga", 0.6667, 0.3333, 0.2313], ["Ga", 0.8333, 0.6667, 0.2313], ["Ga", 0.8333, 0.1667, 0.2313], ["N", 0.1667, 0.6667, 0.2456], ["N", 0.3333, 1.0, 0.2456], ["N", 0.1667, 0.1667, 0.2456], ["N", 0.3333, 0.5, 0.2456], ["N", 0.5, 0.8333, 0.2456], ["N", 0.5, 0.3333, 0.2456], ["N", 0.6667, 0.6667, 0.2456], ["N", 0.8333, 1.0, 0.2456], ["N", 0.6667, 0.1667, 0.2456], ["N", 0.8333, 0.5, 0.2456], ["N", 0.0, 0.8333, 0.2456], ["N", 1.0, 0.3333, 0.2456], ["H", 0.3333, 1.0, 0.2683], ["H", 0.1667, 0.1667, 0.2683], ["H", 0.3333, 0.5, 0.2683], ["H", 0.5, 0.8333, 0.2683], ["H", 0.6667, 0.6667, 0.2683], ["H", 0.6667, 0.1667, 0.2683], ["H", 0.8333, 0.5, 0.2683], ["H", 0.0, 0.8333, 0.2683], ["H", 1.0, 0.3333, 0.2683], ["Hf", 0.4836, 0.502, 0.8031], ["Mg", 0.5078, 0.921, 0.8684], ["O", 0.8865, 0.1353, 0.765], ["N", 0.1249, 0.4234, 0.7637], ["Hf", 0.1247, 0.4409, 0.8111], ["Hf", 0.3842, 0.5434, 0.8747], ["O", 0.8778, 0.9621, 0.8198], ["O", 0.4914, 0.002, 0.9562], ["O", 0.9839, 0.9635, 0.6694], ["O", 0.6364, 0.8273, 0.6642], ["Hf", 0.1567, 0.1459, 0.9338], ["N", 0.5936, 0.4094, 0.7889], ["N", 0.8179, 0.6484, 0.9542], ["O", 0.4051, 0.2569, 0.8343], ["O", 0.5108, 0.3381, 0.7152], ["O", 0.6381, 0.9597, 0.9043], ["Mg", 0.1724, 0.015, 0.6872], ["N", 0.0332, 0.9176, 0.8968], ["O", 0.216, 0.6502, 0.7964], ["Mg", 0.3146, 0.3249, 0.6916], ["O", 0.0885, 0.0359, 0.775], ["N", 0.672, 0.7133, 0.7976], ["O", 0.9994, 0.4908, 0.6631], ["O", 0.0625, 0.8747, 0.7192], ["Hf", 0.4789, 0.1646, 0.9381], ["Mg", 0.9976, 0.6518, 0.6806], ["O", 0.8105, 0.1374, 0.6636], ["Hf", 0.2711, 0.6189, 0.7532], ["Hf", 0.4832, 0.8275, 0.9318], ["Hf", 0.8239, 0.1148, 0.8096], ["Hf", 0.7825, 0.4618, 0.8039], ["O", 0.6599, 0.8369, 0.957], ["O", 0.3065, 0.3104, 0.7793], ["Hf", 0.1134, 0.7308, 0.8208], ["O", 0.2095, 0.495, 0.9003], ["Hf", 0.0078, 0.8172, 0.9403], ["O", 0.3414, 0.0202, 0.7145], ["Hf", 0.5134, 0.0117, 0.7566], ["O", 0.3284, 0.6804, 0.6649], ["N", 0.0598, 0.5285, 0.848], ["O", 0.6508, 0.9764, 0.8325], ["N", 0.173, 0.833, 0.6666], ["O", 0.9046, 0.3892, 0.9028], ["Mg", 0.8044, 0.0078, 0.9359], ["Hf", 0.1075, 0.4458, 0.6928], ["O", 0.4029, 0.3856, 0.8914], ["N", 0.9876, 0.1531, 0.9101], ["O", 0.7426, 0.553, 0.8915], ["O", 0.8403, 0.7918, 0.7523], ["Hf", 0.2079, 0.1578, 0.8134], ["O", 0.3172, 0.1027, 0.9079], ["O", 0.6668, 0.1645, 0.7863], ["O", 0.1937, 0.1844, 0.722], ["N", 0.394, 0.0956, 0.7773], ["O", 0.4657, 0.7314, 0.8528], ["Hf", 0.6678, 0.5053, 0.6919], ["Hf", 0.8323, 0.2716, 0.749], ["O", 0.6518, 0.3415, 0.6658], ["Hf", 0.8712, 0.8243, 0.7035], ["O", 0.3153, 0.8387, 0.7504], ["O", 0.8416, 0.1738, 0.9587], ["O", 0.3326, 0.1769, 0.9614], ["Hf", 0.5093, 0.1719, 0.6916], ["Hf", 0.7991, 0.4698, 0.9315], ["Mg", 0.3413, 0.5027, 0.9407], ["O", 0.341, 0.7992, 0.8996], ["O", 0.6105, 0.2954, 0.9061], ["Hf", 0.9102, 0.8289, 0.7941], ["O", 0.9603, 0.2925, 0.7159], ["Hf", 0.1457, 0.6379, 0.8908], ["N", 0.8985, 0.6672, 0.8232], ["Hf", 0.1049, 0.23, 0.7563], ["Hf", 0.6579, 0.7957, 0.8374], ["O", 0.9006, 0.3349, 0.8094], ["Hf", 0.2299, 0.9982, 0.8699], ["Hf", 0.567, 0.3909, 0.8723], ["O", 0.5044, 0.0074, 0.6675], ["O", 0.6387, 0.6584, 0.7128], ["Mg", 0.4504, 0.2884, 0.7573], ["O", 0.4955, 0.4955, 0.9594], ["O", 0.6069, 0.9122, 0.7707], ["O", 0.169, 0.8323, 0.9594], ["O", 0.5002, 0.5023, 0.6657], ["N", 0.1427, 0.6305, 0.7159], ["O", 0.4222, 0.0278, 0.8505], ["N", 0.0047, 0.991, 0.9572], ["Hf", 0.0003, 0.3193, 0.9352], ["O", 0.8936, 0.1787, 0.8536], ["O", 0.8196, 0.6698, 0.6641], ["Hf", 0.2053, 0.9575, 0.7543], ["O", 0.7837, 0.9359, 0.7174], ["O", 0.1598, 0.9513, 0.8215], ["O", 0.7978, 0.8256, 0.8694], ["O", 0.0648, 0.7774, 0.7757], ["O", 0.3425, 0.6676, 0.9589], ["O", 0.3009, 0.4604, 0.8299], ["Hf", 0.6413, 0.7676, 0.755], ["Hf", 0.4763, 0.6577, 0.6878], ["N", 0.168, 0.3215, 0.9554], ["O", 0.4895, 0.8153, 0.7141], ["O", 0.9618, 0.4696, 0.9571], ["O", 0.8608, 0.458, 0.7625], ["O", 0.3109, 0.506, 0.7113], ["N", 0.6459, 0.1418, 0.722], ["O", 0.6523, 0.3231, 0.9604], ["O", 0.0683, 0.2261, 0.8066], ["O", 0.852, 0.6014, 0.7123], ["O", 0.4442, 0.6046, 0.7656], ["Hf", 0.2963, 0.8149, 0.6964], ["O", 0.1774, 0.3466, 0.6651], ["Hf", 0.9155, 0.7257, 0.8734], ["Hf", 0.5169, 0.1712, 0.8179], ["Hf", 0.9531, 0.0407, 0.8735], ["O", 0.4949, 0.6552, 0.9118], ["O", 0.3415, 0.1753, 0.6668], ["Mg", 0.9856, 0.6366, 0.7433], ["Mg", 0.6406, 0.657, 0.9406], ["Hf", 0.8762, 0.3471, 0.8595], ["N", 0.6931, 0.3335, 0.8422], ["Hf", 0.6849, 0.0049, 0.6915], ["N", 0.1357, 0.7864, 0.8639], ["O", 0.9883, 0.6535, 0.9102], ["O", 0.5629, 0.5554, 0.8471], ["O", 0.1469, 0.1282, 0.8571]]}, "structure_after_r2scan": {"lattice_angstrom": [[9.567, 5.524, 0.0], [-9.567, 5.524, 0.0], [0.0, 0.0, 44.908]], "sites_fractional": [["Ga", 0.0002, 0.4983, 0.6228], ["Ga", 0.1687, 0.8358, 0.6262], ["Ga", 0.996, 0.9951, 0.6284], ["Ga", 0.1667, 0.333, 0.6249], ["Ga", 0.3299, 0.67, 0.6234], ["Ga", 0.3344, 0.1683, 0.6253], ["Ga", 0.4993, 0.5007, 0.6235], ["Ga", 0.6652, 0.8352, 0.6233], ["Ga", 0.5005, 0.002, 0.6248], ["Ga", 0.6686, 0.3368, 0.624], ["Ga", 0.8335, 0.6721, 0.6232], ["Ga", 0.8343, 0.1664, 0.6242], ["N", 0.1649, 0.6677, 0.6096], ["N", 0.3358, 0.0035, 0.6107], ["N", 0.1642, 0.1635, 0.6122], ["N", 0.3336, 0.5028, 0.6105], ["N", 0.4985, 0.8362, 0.61], ["N", 0.5001, 0.3349, 0.6105], ["N", 0.6644, 0.6678, 0.6099], ["N", 0.8348, 0.9987, 0.6107], ["N", 0.6671, 0.1693, 0.6107], ["N", 0.8335, 0.5027, 0.6104], ["N", 0.0017, 0.8358, 0.6105], ["N", 0.0004, 0.3316, 0.6099], ["Ga", 0.1665, 0.6675, 0.5667], ["Ga", 0.3335, 0.0002, 0.5673], ["Ga", 0.1656, 0.1652, 0.568], ["Ga", 0.3331, 0.5003, 0.567], ["Ga", 0.4997, 0.834, 0.5667], ["Ga", 0.4996, 0.333, 0.5669], ["Ga", 0.6664, 0.6669, 0.5666], ["Ga", 0.8347, 0.9998, 0.5673], ["Ga", 0.6665, 0.1667, 0.5671], ["Ga", 0.8333, 0.5005, 0.5668], ["Ga", 0.001, 0.8346, 0.5674], ["Ga", 0.0002, 0.3328, 0.5667], ["N", 0.0, 0.5, 0.5527], ["N", 0.1667, 0.8333, 0.5527], ["N", 0.0, 0.0, 0.5527], ["N", 0.1667, 0.3333, 0.5527], ["N", 0.3333, 0.6667, 0.5527], ["N", 0.3333, 0.1667, 0.5527], ["N", 0.5, 0.5, 0.5527], ["N", 0.6667, 0.8333, 0.5527], ["N", 0.5, 0.0, 0.5527], ["N", 0.6667, 0.3333, 0.5527], ["N", 0.8333, 0.6667, 0.5527], ["N", 0.8333, 0.1667, 0.5527], ["Ga", 0.0, 0.5, 0.5091], ["Ga", 0.1667, 0.8333, 0.5091], ["Ga", 0.0, 0.0, 0.5091], ["Ga", 0.1667, 0.3333, 0.5091], ["Ga", 0.3333, 0.6667, 0.5091], ["Ga", 0.3333, 0.1667, 0.5091], ["Ga", 0.5, 0.5, 0.5091], ["Ga", 0.6667, 0.8333, 0.5091], ["Ga", 0.5, 0.0, 0.5091], ["Ga", 0.6667, 0.3333, 0.5091], ["Ga", 0.8333, 0.6667, 0.5091], ["Ga", 0.8333, 0.1667, 0.5091], ["N", 0.1667, 0.6667, 0.4949], ["N", 0.3333, 1.0, 0.4949], ["N", 0.1667, 0.1667, 0.4949], ["N", 0.3333, 0.5, 0.4949], ["N", 0.5, 0.8333, 0.4949], ["N", 0.5, 0.3333, 0.4949], ["N", 0.6667, 0.6667, 0.4949], ["N", 0.8333, 1.0, 0.4949], ["N", 0.6667, 0.1667, 0.4949], ["N", 0.8333, 0.5, 0.4949], ["N", 0.0, 0.8333, 0.4949], ["N", 1.0, 0.3333, 0.4949], ["Ga", 0.1667, 0.6667, 0.4513], ["Ga", 0.3333, 1.0, 0.4513], ["Ga", 0.1667, 0.1667, 0.4513], ["Ga", 0.3333, 0.5, 0.4513], ["Ga", 0.5, 0.8333, 0.4513], ["Ga", 0.5, 0.3333, 0.4513], ["Ga", 0.6667, 0.6667, 0.4513], ["Ga", 0.8333, 1.0, 0.4513], ["Ga", 0.6667, 0.1667, 0.4513], ["Ga", 0.8333, 0.5, 0.4513], ["Ga", 0.0, 0.8333, 0.4513], ["Ga", 1.0, 0.3333, 0.4513], ["N", 0.0, 0.5, 0.437], ["N", 0.1667, 0.8333, 0.437], ["N", 0.0, 0.0, 0.437], ["N", 0.1667, 0.3333, 0.437], ["N", 0.3333, 0.6667, 0.437], ["N", 0.3333, 0.1667, 0.437], ["N", 0.5, 0.5, 0.437], ["N", 0.6667, 0.8333, 0.437], ["N", 0.5, 0.0, 0.437], ["N", 0.6667, 0.3333, 0.437], ["N", 0.8333, 0.6667, 0.437], ["N", 0.8333, 0.1667, 0.437], ["Ga", 0.0, 0.5, 0.3934], ["Ga", 0.1667, 0.8333, 0.3934], ["Ga", 0.0, 0.0, 0.3934], ["Ga", 0.1667, 0.3333, 0.3934], ["Ga", 0.3333, 0.6667, 0.3934], ["Ga", 0.3333, 0.1667, 0.3934], ["Ga", 0.5, 0.5, 0.3934], ["Ga", 0.6667, 0.8333, 0.3934], ["Ga", 0.5, 0.0, 0.3934], ["Ga", 0.6667, 0.3333, 0.3934], ["Ga", 0.8333, 0.6667, 0.3934], ["Ga", 0.8333, 0.1667, 0.3934], ["N", 0.1667, 0.6667, 0.3792], ["N", 0.3333, 1.0, 0.3792], ["N", 0.1667, 0.1667, 0.3792], ["N", 0.3333, 0.5, 0.3792], ["N", 0.5, 0.8333, 0.3792], ["N", 0.5, 0.3333, 0.3792], ["N", 0.6667, 0.6667, 0.3792], ["N", 0.8333, 1.0, 0.3792], ["N", 0.6667, 0.1667, 0.3792], ["N", 0.8333, 0.5, 0.3792], ["N", 0.0, 0.8333, 0.3792], ["N", 1.0, 0.3333, 0.3792], ["H", 0.3333, 1.0, 0.3565], ["H", 0.1667, 0.1667, 0.3565], ["H", 0.3333, 0.5, 0.3565], ["H", 0.5, 0.8333, 0.3565], ["H", 0.6667, 0.6667, 0.3565], ["H", 0.6667, 0.1667, 0.3565], ["H", 0.8333, 0.5, 0.3565], ["H", 0.0, 0.8333, 0.3565], ["H", 1.0, 0.3333, 0.3565], ["Ga", 0.9972, 0.4977, 0.9992], ["Ga", 0.1689, 0.8313, 0.0008], ["Ga", 0.0028, 0.9984, 0.9998], ["Ga", 0.1696, 0.3308, 0.9984], ["Ga", 0.3327, 0.6637, 0.0001], ["Ga", 0.3331, 0.1683, 0.0028], ["Ga", 0.5001, 0.4979, 0.9999], ["Ga", 0.6675, 0.834, 0.9995], ["Ga", 0.4992, 0.999, 0.0001], ["Ga", 0.6664, 0.3329, 0.0022], ["Ga", 0.8297, 0.6622, 0.9982], ["Ga", 0.8354, 0.1677, 0.0003], ["N", 0.1652, 0.6623, 0.014], ["N", 0.3347, 0.9999, 0.0146], ["N", 0.166, 0.1659, 0.0152], ["N", 0.3327, 0.4977, 0.0144], ["N", 0.5004, 0.8338, 0.0138], ["N", 0.5011, 0.3335, 0.0156], ["N", 0.6676, 0.668, 0.0139], ["N", 0.8346, 0.9998, 0.0137], ["N", 0.6667, 0.1644, 0.0142], ["N", 0.8332, 0.4995, 0.0145], ["N", 0.9984, 0.8283, 0.0141], ["N", 0.0029, 0.334, 0.0137], ["Ga", 0.1662, 0.6656, 0.0575], ["Ga", 0.3335, 0.9998, 0.058], ["Ga", 0.166, 0.167, 0.0581], ["Ga", 0.3329, 0.4992, 0.0574], ["Ga", 0.5002, 0.8333, 0.0575], ["Ga", 0.5002, 0.3341, 0.0584], ["Ga", 0.6672, 0.6669, 0.0573], ["Ga", 0.8335, 0.9997, 0.0574], ["Ga", 0.6667, 0.1661, 0.0578], ["Ga", 0.834, 0.501, 0.0577], ["Ga", 0.9992, 0.8323, 0.0573], ["Ga", 0.0012, 0.3339, 0.0572], ["N", 0.0, 0.5, 0.0721], ["N", 0.1667, 0.8333, 0.0721], ["N", 0.0, 0.0, 0.0721], ["N", 0.1667, 0.3333, 0.0721], ["N", 0.3333, 0.6667, 0.0721], ["N", 0.3333, 0.1667, 0.0721], ["N", 0.5, 0.5, 0.0721], ["N", 0.6667, 0.8333, 0.0721], ["N", 0.5, 0.0, 0.0721], ["N", 0.6667, 0.3333, 0.0721], ["N", 0.8333, 0.6667, 0.0721], ["N", 0.8333, 0.1667, 0.0721], ["Ga", 0.0, 0.5, 0.1157], ["Ga", 0.1667, 0.8333, 0.1157], ["Ga", 0.0, 0.0, 0.1157], ["Ga", 0.1667, 0.3333, 0.1157], ["Ga", 0.3333, 0.6667, 0.1157], ["Ga", 0.3333, 0.1667, 0.1157], ["Ga", 0.5, 0.5, 0.1157], ["Ga", 0.6667, 0.8333, 0.1157], ["Ga", 0.5, 0.0, 0.1157], ["Ga", 0.6667, 0.3333, 0.1157], ["Ga", 0.8333, 0.6667, 0.1157], ["Ga", 0.8333, 0.1667, 0.1157], ["N", 0.1667, 0.6667, 0.1299], ["N", 0.3333, 1.0, 0.1299], ["N", 0.1667, 0.1667, 0.1299], ["N", 0.3333, 0.5, 0.1299], ["N", 0.5, 0.8333, 0.1299], ["N", 0.5, 0.3333, 0.1299], ["N", 0.6667, 0.6667, 0.1299], ["N", 0.8333, 1.0, 0.1299], ["N", 0.6667, 0.1667, 0.1299], ["N", 0.8333, 0.5, 0.1299], ["N", 0.0, 0.8333, 0.1299], ["N", 1.0, 0.3333, 0.1299], ["Ga", 0.1667, 0.6667, 0.1735], ["Ga", 0.3333, 1.0, 0.1735], ["Ga", 0.1667, 0.1667, 0.1735], ["Ga", 0.3333, 0.5, 0.1735], ["Ga", 0.5, 0.8333, 0.1735], ["Ga", 0.5, 0.3333, 0.1735], ["Ga", 0.6667, 0.6667, 0.1735], ["Ga", 0.8333, 1.0, 0.1735], ["Ga", 0.6667, 0.1667, 0.1735], ["Ga", 0.8333, 0.5, 0.1735], ["Ga", 0.0, 0.8333, 0.1735], ["Ga", 1.0, 0.3333, 0.1735], ["N", 0.0, 0.5, 0.1878], ["N", 0.1667, 0.8333, 0.1878], ["N", 0.0, 0.0, 0.1878], ["N", 0.1667, 0.3333, 0.1878], ["N", 0.3333, 0.6667, 0.1878], ["N", 0.3333, 0.1667, 0.1878], ["N", 0.5, 0.5, 0.1878], ["N", 0.6667, 0.8333, 0.1878], ["N", 0.5, 0.0, 0.1878], ["N", 0.6667, 0.3333, 0.1878], ["N", 0.8333, 0.6667, 0.1878], ["N", 0.8333, 0.1667, 0.1878], ["Ga", 0.0, 0.5, 0.2313], ["Ga", 0.1667, 0.8333, 0.2313], ["Ga", 0.0, 0.0, 0.2313], ["Ga", 0.1667, 0.3333, 0.2313], ["Ga", 0.3333, 0.6667, 0.2313], ["Ga", 0.3333, 0.1667, 0.2313], ["Ga", 0.5, 0.5, 0.2313], ["Ga", 0.6667, 0.8333, 0.2313], ["Ga", 0.5, 0.0, 0.2313], ["Ga", 0.6667, 0.3333, 0.2313], ["Ga", 0.8333, 0.6667, 0.2313], ["Ga", 0.8333, 0.1667, 0.2313], ["N", 0.1667, 0.6667, 0.2456], ["N", 0.3333, 1.0, 0.2456], ["N", 0.1667, 0.1667, 0.2456], ["N", 0.3333, 0.5, 0.2456], ["N", 0.5, 0.8333, 0.2456], ["N", 0.5, 0.3333, 0.2456], ["N", 0.6667, 0.6667, 0.2456], ["N", 0.8333, 1.0, 0.2456], ["N", 0.6667, 0.1667, 0.2456], ["N", 0.8333, 0.5, 0.2456], ["N", 0.0, 0.8333, 0.2456], ["N", 1.0, 0.3333, 0.2456], ["H", 0.3333, 1.0, 0.2683], ["H", 0.1667, 0.1667, 0.2683], ["H", 0.3333, 0.5, 0.2683], ["H", 0.5, 0.8333, 0.2683], ["H", 0.6667, 0.6667, 0.2683], ["H", 0.6667, 0.1667, 0.2683], ["H", 0.8333, 0.5, 0.2683], ["H", 0.0, 0.8333, 0.2683], ["H", 1.0, 0.3333, 0.2683], ["Hf", 0.4923, 0.5069, 0.8033], ["Mg", 0.5148, 0.9252, 0.8684], ["O", 0.8958, 0.1397, 0.7657], ["N", 0.137, 0.4277, 0.7652], ["Hf", 0.1338, 0.4441, 0.812], ["Hf", 0.3903, 0.546, 0.8749], ["O", 0.8867, 0.965, 0.8211], ["O", 0.4953, 0.0036, 0.957], ["O", 0.9899, 0.9688, 0.6699], ["O", 0.6409, 0.8297, 0.6644], ["Hf", 0.164, 0.1461, 0.9332], ["N", 0.6004, 0.4101, 0.7905], ["N", 0.8241, 0.6513, 0.9548], ["O", 0.4132, 0.2583, 0.8357], ["O", 0.5217, 0.3419, 0.7159], ["O", 0.638, 0.9672, 0.9052], ["Mg", 0.1786, 0.022, 0.6882], ["N", 0.0423, 0.9237, 0.8974], ["O", 0.2224, 0.6528, 0.7971], ["Mg", 0.3223, 0.3296, 0.6917], ["O", 0.0973, 0.041, 0.7758], ["N", 0.6811, 0.7182, 0.798], ["O", 0.0034, 0.4937, 0.6637], ["O", 0.0702, 0.8807, 0.7199], ["Hf", 0.487, 0.1673, 0.9378], ["Mg", 0.0029, 0.6554, 0.6813], ["O", 0.8195, 0.1439, 0.6641], ["Hf", 0.2785, 0.6225, 0.7542], ["Hf", 0.4838, 0.8273, 0.9319], ["Hf", 0.834, 0.1186, 0.8103], ["Hf", 0.7911, 0.4653, 0.8044], ["O", 0.665, 0.8413, 0.9571], ["O", 0.3161, 0.3147, 0.78], ["Hf", 0.1213, 0.7357, 0.8214], ["O", 0.2168, 0.498, 0.9012], ["Hf", 0.0144, 0.8184, 0.9404], ["O", 0.3529, 0.0242, 0.7153], ["Hf", 0.519, 0.0156, 0.7563], ["O", 0.3315, 0.681, 0.6654], ["N", 0.0703, 0.5324, 0.849], ["O", 0.6615, 0.9823, 0.8337], ["N", 0.1776, 0.8373, 0.6674], ["O", 0.9129, 0.3937, 0.903], ["Mg", 0.7993, 0.0136, 0.9343], ["Hf", 0.1151, 0.4504, 0.6928], ["O", 0.4115, 0.3914, 0.8926], ["N", 0.9913, 0.1535, 0.9107], ["O", 0.7461, 0.5586, 0.8924], ["O", 0.8481, 0.8005, 0.7525], ["Hf", 0.2167, 0.1625, 0.8138], ["O", 0.3265, 0.1054, 0.908], ["O", 0.6758, 0.1684, 0.7861], ["O", 0.206, 0.1884, 0.7224], ["N", 0.4016, 0.0989, 0.778], ["O", 0.4731, 0.736, 0.8534], ["Hf", 0.6737, 0.5102, 0.6925], ["Hf", 0.8395, 0.2734, 0.7495], ["O", 0.6583, 0.3467, 0.6661], ["Hf", 0.8778, 0.8289, 0.7042], ["O", 0.3192, 0.8414, 0.7515], ["O", 0.8477, 0.1765, 0.9591], ["O", 0.3416, 0.1802, 0.9615], ["Hf", 0.5173, 0.1768, 0.6918], ["Hf", 0.8047, 0.4715, 0.9314], ["Mg", 0.347, 0.5041, 0.9403], ["O", 0.3447, 0.8018, 0.9], ["O", 0.6187, 0.301, 0.9063], ["Hf", 0.9164, 0.8331, 0.7943], ["O", 0.9762, 0.2978, 0.7176], ["Hf", 0.1501, 0.6398, 0.891], ["N", 0.9055, 0.6708, 0.8243], ["Hf", 0.1129, 0.234, 0.7564], ["Hf", 0.6649, 0.7995, 0.838], ["O", 0.9088, 0.3385, 0.8103], ["Hf", 0.2384, 0.0016, 0.8697], ["Hf", 0.5728, 0.3951, 0.8723], ["O", 0.5111, 0.0117, 0.6676], ["O", 0.6432, 0.6618, 0.7133], ["Mg", 0.459, 0.2928, 0.7581], ["O", 0.5023, 0.5023, 0.9599], ["O", 0.611, 0.9157, 0.7714], ["O", 0.1715, 0.8262, 0.9601], ["O", 0.505, 0.5058, 0.6662], ["N", 0.1484, 0.6333, 0.7166], ["O", 0.4322, 0.0329, 0.8509], ["N", 0.0213, 0.9941, 0.9583], ["Hf", 0.0074, 0.3207, 0.935], ["O", 0.9041, 0.1838, 0.8542], ["O", 0.8251, 0.6729, 0.6646], ["Hf", 0.2122, 0.9614, 0.7551], ["O", 0.7874, 0.939, 0.7175], ["O", 0.169, 0.9553, 0.8221], ["O", 0.8024, 0.8292, 0.8707], ["O", 0.0696, 0.7813, 0.7765], ["O", 0.347, 0.6682, 0.9594], ["O", 0.3096, 0.4626, 0.8306], ["Hf", 0.6479, 0.7732, 0.7555], ["Hf", 0.4817, 0.6618, 0.6884], ["N", 0.1742, 0.3223, 0.9556], ["O", 0.4944, 0.8204, 0.7143], ["O", 0.9643, 0.4692, 0.9577], ["O", 0.8697, 0.4603, 0.7631], ["O", 0.3175, 0.5094, 0.7117], ["N", 0.6552, 0.1465, 0.722], ["O", 0.6575, 0.3259, 0.9608], ["O", 0.0769, 0.2303, 0.8072], ["O", 0.857, 0.6073, 0.7132], ["O", 0.4525, 0.6084, 0.7661], ["Hf", 0.3013, 0.8189, 0.697], ["O", 0.1839, 0.3497, 0.6654], ["Hf", 0.9191, 0.7283, 0.8737], ["Hf", 0.5261, 0.1754, 0.8181], ["Hf", 0.9621, 0.0444, 0.8735], ["O", 0.5007, 0.66, 0.912], ["O", 0.3479, 0.1787, 0.6672], ["Mg", 0.9922, 0.6397, 0.744], ["Mg", 0.6474, 0.661, 0.94], ["Hf", 0.8844, 0.3504, 0.8596], ["N", 0.7013, 0.3366, 0.8427], ["Hf", 0.6916, 0.0092, 0.6913], ["N", 0.1405, 0.7892, 0.8646], ["O", 0.9916, 0.6549, 0.9102], ["O", 0.5711, 0.561, 0.8475], ["O", 0.156, 0.1327, 0.8577]]}, "definitions": "The barrier for holes is the channel's valence edge less the insulator's, and that for electrons is the insulator's conduction edge less the channel's. By our own rule, the glass's valence edge passes over one filled level for every 20 anions, which in oxides usually puts it 0.2 to 0.7 eV under the highest, and with nitrogen can put it further. Its conduction edge passes over up to as many empty levels that are spread over fewer than ten atoms.", "run_times": ["r²SCAN and HSE06 on the channel's crystal (4 atoms): 11 s on 16 vCPUs (Intel Xeon).", "melt, quench and vibrations of the glass with PET-MAD, 6 runs (105 atoms): 2,338 to 2,415 s each on 4 vCPUs (AMD EPYC).", "r²SCAN relaxation of the glass in the DFT code, 6 runs (105 atoms): 287 to 803 s each on 16 vCPUs (Intel Xeon).", "levels of the glass in the DFT code, once with HSE06 and twice with dielectric-dependent PBE0, 6 runs (105 atoms): 894 to 1,557 s each on 16 vCPUs (Intel Xeon).", "melt and quench of the insulator on the channel with PET-MAD, 10 runs (292 atoms): 609 to 1,694 s each on 16 vCPUs (AMD EPYC, Intel Xeon).", "r²SCAN relaxation of the stack in the DFT code, 10 runs (382 atoms): 491 to 1,454 s each on 16 vCPUs (Intel Xeon)."]}